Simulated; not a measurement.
{"formula": "CeTaO4", "space_group": "I4_1/a", "property": "relaxed structure and formation energy", "method": {"name": "r²SCAN+U (U = 1 eV on Ce)", "program": "dft", "known_error": "On oxides and halides of Ce and uranium in our tests, it missed measured formation enthalpies by 0.04 eV per atom on average."}, "notes": ["A learned potential took the relaxation's first steps, and DFT finished it. No distortion of lower symmetry was looked for, except any that an order of spins or orbitals brings, so the crystal may be unstable against one.", "The values with spin–orbit coupling rest on a further run, with no atom moved and the spins started along c. All the others leave it out.", "The hull is built from a list of measured and predicted phases of these elements, in the same method. Most of those were relaxed by a learned potential and then loosely by DFT, which in a few left the potential's cell as it was.", "The energies of the metals with a U, and of O₂, F₂ and Cl₂, each have a shift that is fitted to measured formation enthalpies.", "The formation energy is relative to Ce's fitted energy, bcc Ta and O₂'s fitted energy.", "The electrons with a U may settle in several states, and this is the lowest that a search found in this cell. The moment on Ce is the spin alone, without the orbital moment, which opposes the spin and is usually larger.", "The formation energy isn't corrected for spin–orbit coupling.", "In our tests on UO₂, CeO₂ and CeF₃, the gap in r²SCAN+U was about 1 to 3 eV too narrow (against the measured gaps in Chen and Kaltsoyannis, J. Phys. Chem. C 126, 11426, 2022; Lukens et al., Chemical Science, 2023; and Itoh et al., Journal of Luminescence, 2009).", "r²SCAN+U can choose the wrong magnetic order, or give one to a crystal that really has none."], "caution": "Some of these results are doubtful; see the notes after them.", "structure": {"origin_choice": 2, "cell": {"a": 5.375, "c": 11.498}, "sites": [["Ce", "4a", 0, 0.25, 0.125], ["Ta", "4b", 0, 0.25, 0.625], ["O", "16f", 0.1657, 0.0071, 0.712]], "relaxed_in": "r²SCAN+U (U = 1 eV on Ce)", "before_relaxation": {"source": "a calculated one from the Open Quantum Materials Database", "space_group": "I4_1/a", "origin_choice": 2, "cell": {"a": 5.384, "c": 11.515}, "sites": [["Ce", "4a", 0, 0.25, 0.125], ["Ta", "4b", 0, 0.25, 0.625], ["O", "16f", 0.1652, 0.0068, 0.7132]]}}, "values": {"formation_energy_eV_per_atom": -3.593, "energy_above_hull_meV_per_atom": 17, "band_gap_eV": 1.79, "gap_is_direct": false, "least_direct_gap_eV": 1.85, "density_g_per_cm3": 7.7, "volume_Å3_per_atom": 13.84, "magnetic_order": "ferromagnetic", "kind_of_order_is_decided_in_this_method": false, "net_moment_μB_per_formula_unit": 1.0, "band_gap_with_spin_orbit_eV": 1.74, "dimensions_of_bonding": 3, "is_polar": false, "nearest_neighbours_Å": {"Ta–O": 1.87, "Ce–O": 2.48}, "neighbours": {"Ce": "8 O (4 at 2.48 and 4 at 2.49 Å) [CeO₈ triangular dodecahedron]", "Ta": "4 O at 1.87 Å [TaO₄ tetrahedron, angles 107 to 115°]", "O": "1 Ta at 1.87 Å and 2 Ce at 2.48 and 2.49 Å"}, "shortest_distances_of_other_pairs_Å": {"Ce–Ta": 3.8, "Ce–Ce": 3.94, "Ta–Ta": 3.94}, "lowest_mixture_of_other_formulas": [{"formula": "CeTa3O9", "space_group": "P2_1/m", "share_of_atoms": 0.542, "formation_energy_eV_per_atom": -3.409, "structure_is_by_analogy": true}, {"formula": "Ce3TaO7", "space_group": "Cmcm", "share_of_atoms": 0.458, "formation_energy_eV_per_atom": -3.746, "structure_is_from": "the Materials Project"}], "energy_above_that_mixture_meV_per_atom": -29}, "measured": ["Measured on CeTaO4 (P21/c): volume 13.36 Å³/atom (diffraction)."], "notes_on_the_results": {"notes": ["The lowest orders that were compared lie within 1 meV per magnetic atom of each other, so in this method the crystal would order only below about 10 K, if at all, unless other pairs of spins couple more strongly.", "Through its 8 O, Ce shares edges with 4 Ce, and corners with 8 Ta. Through its 4 O, Ta shares corners with 8 Ce.", "The crystal lies 17 meV per atom above another structure of this formula, a measured one (COD 9009752) in space group P2_1/c. That structure has a formation energy of −3.610 eV per atom and 13.5 Å³ per atom, and is listed with 24 atoms in its primitive cell. On its own mesh of k-points, that structure's gap is 1.1 eV in r²SCAN+U (a full calculation may find another magnetic order, and a gap that differs by about 1 eV).", "The magnetic order is undecided, since the lowest states are too close to rank with confidence.", "The gap depends on the order: in r²SCAN+U and on the same k-points, another state, with opposed spins and no net moment, has a gap that is 0.07 eV wider.", "Occupations of the f shells' natural orbitals, out of 1 for each spin, with U = 1 eV on Ce: Ce, majority 0.99, 0.03, 0.02 × 2, 0.01 × 3 and minority 0.03, 0.01 × 6.", "The band gap is indirect, from Γ to a point near k = (0.44, 0.39, 0.44). Both edges of the gap belong to the majority spin. The least direct gap within one spin lies at Γ. Here k is in the reciprocal axes of the conventional cell."]}, "run_times": {"relaxation_and_ground_state": ["The learned potential PET-MAD, first guess at the structure, which DFT may not use (12 atoms): 11 s on 4 vCPUs (AMD EPYC).", "r²SCAN+U single point, 12 runs (12 atoms): from 13 s (75 k-points, light settings) to 1.9 min (256 k-points, spin-polarised) on 4 vCPUs (Intel Xeon), summing to 7.5 min.", "r²SCAN+U single point, 5 runs (24 atoms, spin-polarised): from 24 s (32 k-points, light settings) to 2.1 min (128 k-points) on 16 vCPUs (Intel Xeon), summing to 5.2 min.", "r²SCAN+U search for the lowest filling of the orbitals, 2 runs (12 atoms, 16 k-points, spin-polarised, light settings): 14 to 16 s each on 4 vCPUs (Intel Xeon).", "r²SCAN+U relaxation (12 atoms, 75 k-points, spin-polarised, 7 steps): 42 s on 16 vCPUs (Intel Xeon).", "r²SCAN+U single point with band energies, 2 runs (12 atoms, 256 k-points, spin-polarised): 19 s (bands at 18 k-points) and 34 s (bands at 82 k-points) on 16 vCPUs (Intel Xeon).", "r²SCAN+U single point with band energies (12 atoms, 32 k-points, bands at 17 k-points, spin-polarised): 21 s on 4 vCPUs (Intel Xeon).", "r²SCAN+U+SOC single point with band energies (12 atoms, 32 k-points, bands at 17 k-points): 39 s on 16 vCPUs (Intel Xeon).", "Together these used 2.6 vCPU-hours."]}}